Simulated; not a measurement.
{"formula": "MgZnSe2", "space_group": "P-4m2", "property": "point defect", "of": {"defect": "Er on Zn's site"}, "method": {"name": "r²SCAN+rVV10 supercell at one k-point, searched from several starting structures in PBEsol, corrected for its size, and set against HSE06's band edges, with the energies of the states that are stable or nearly so from a larger supercell of 96 atoms, with the 4f electrons of Er held in the core, as many as Er³⁺ has", "program": "VASP 6.6.1, with our DFT code for the band edges and the permittivity, and pydefect 0.10.1 for the correction", "known_error": "This sort of defect wasn't checked systematically, but donors' levels deeper than 0.1 eV were 0.4 eV from measured ones on average, and anion vacancies' 0.6 eV; any level at which the 4f shell of Er gains or loses an electron is missing, and so is any charge that needs one; formation energies were 0.5 eV off for Schottky and Frenkel pairs, nearly all in halides, and a like calculation of neutral oxygen vacancies was 0.8 eV off; those tests had no larger supercell."}, "notes": ["Charges from +1 to −1 were calculated, in a supercell of 48 atoms whose images lie 10.8 Å apart. There, at one mean-value k-point, away from Γ, VASP relaxed ten defect structures with PBEsol, and then, with r²SCAN+rVV10, the best at each charge that the defect held. A relaxation stops, often at its first step in the second functional, once it is predicted to gain under 4 meV more in the first or 8 meV in the second, and that gain is counted. One that runs out of steps may have up to 50 meV left. The size correction (after Kumagai and Oba) uses a static permittivity of 7.8 to 8.1 by axis.", "The 4f electrons of Er are held in the core, so any band edge, level or trapping that they would bring is left out.", "A DX centre isn't ruled out, since the search has missed that deep state of charge −1 in other such donors. Only the nearest neighbours are listed, so longer bonds may be left out. HSE06 often makes so wide a gap too narrow, by a few tenths of an eV or, in the widest, by over 2 eV, so levels may lie further from one edge or both than is given, and one just inside the true gap may be missed. The edges' error also passes into the formation energies of charged states, and of those with a shallow or localised carrier.", "The remaining notes are on the crystal's structure and ground state.", "The gap in r²SCAN+rVV10 is typically 20 to 30% too narrow, by our tests."], "caution": "The crystal's structure or ground state is in some doubt; see the notes after the results.", "values": {"host_band_gap_eV": 2.94, "stable_charges": [1, 0], "further_charges_may_be_stable": true, "transition_levels": [{"charges": "+1/0", "above_valence_band_eV": 2.9, "below_conduction_band_eV": 0.04, "kind": "shallow donor"}], "formation_energy_with_fermi_level_at_valence_band_top_eV": {"+1": -0.72, "0": 2.18, "-1": 5.18}, "formation_energy_with_fermi_level_in_mid_gap_eV": 0.75, "growth_for_these_energies": {"favours_the_defect": "most", "chemical_potentials_from_elements_at_0_K_eV": {"Er": -2.97, "Zn": 0.0}, "in_equilibrium_with": ["the phases into which the crystal would decompose, in its place", "elemental Zn", "solid MgSe from the Materials Project", "solid Er₂MgSe₄ from the Materials Project"]}}, "structure": {"cell": {"a": 4.08, "c": 5.817}, "sites": [["Mg", "1a", 0, 0, 0], ["Zn", "1c", 0.5, 0.5, 0.5], ["Se", "2g", 0, 0.5, 0.2629]], "relaxed_in": "r²SCAN+rVV10", "starting_structure": "an ordered model of a disordered alloy, made by putting other elements into a structure from the Materials Project or the Crystallography Open Database and relaxing it with the learned potential PET-OMat"}, "ground_state": {"method": "r²SCAN+rVV10", "program": "our DFT code", "energy_above_hull_meV_per_atom": 30, "magnetic_order": "none"}, "notes_on_the_results": {"notes": ["Aligned by the mean electrostatic potential, HSE06's valence-band top lies 0.34 eV below r²SCAN+rVV10's, and its conduction-band bottom 0.18 eV above r²SCAN+rVV10's, whose gap is 2.42 eV with the supercell's settings. Unless it is said below, a deep level stays put while those edges move, so its depth changes by that edge's shift.", "With r²SCAN+rVV10, VASP also relaxed the states that are stable or nearly so in a larger supercell, of 96 atoms whose images lie 14.2 Å apart, and corrected them likewise. That changed their energies by +0.02 eV at +1, −0.01 eV at 0 and +0.04 eV at −1. The results include those changes, while the structures and any other state's energy are the first cell's. Counting from the valence-band top, the first cell alone gave (+1/0) shallow, about 0.038 eV from the conduction-band bottom by a hydrogen-like model.", "The level (+1/0) is shallow: no deeper state of its electron was found by a search that began in PBEsol, and a hydrogen-like model with a calculated band mass of 0.18 free-electron masses binds it by roughly 0.038 eV. No negative state was found to be stable in the gap (though the crossing (+1/−1) lies only 0.01 eV inside the conduction band).", "At a charge of +1, it has 4 Se at 2.68 Å, where Zn had 4 Se at 2.46 Å.", "At a charge of −1 it or the atoms near it can rearrange, but the best such structure that was found misses being stable by 0.05 eV where it comes nearest: it has 4 Se at 2.68 to 2.80 Å and 1 Zn at 2.83 Å, where Zn had 4 Se at 2.46 Å, and lies 0.3 Å off the site, and one Zn atom has moved 1.5 Å towards the defect's site.", "These energies put the crystal 30 meV per atom above its competing phases of other formulas, which is within the functional's error, so it is taken as level with them, which narrows the chemical potentials' range or fixes them.", "With the Fermi level less than 0.72 eV above the valence-band top its energy is below zero, so it would form until it had pushed the Fermi level back.", "The remaining notes are on the crystal's structure and ground state.", "Another structure of this formula, one from Alexandria in space group Pna2_1, lies 6 meV per atom below the crystal."]}, "run_times": {"this_property": ["Our DFT code, r²SCAN single point, 2 runs (4 atoms): 5 s (96 k-points) and 6 s (392 k-points) on 4 vCPUs (AMD EPYC).", "Our DFT code, r²SCAN single point with band energies, 3 runs (4 atoms): from 4 s (96 k-points, bands at 3 k-points) to 8 s (96 k-points, bands at 78 k-points) on 4 vCPUs (AMD EPYC), summing to 17 s.", "Our DFT code, HSE06 single point with band energies (4 atoms, 108 k-points, bands at 1 k-point): 15 s on 16 vCPUs (AMD EPYC).", "Our DFT code, r²SCAN DFPT Γ-point phonons, permittivity and Born charges with their ground state (4 atoms, 150 k-points, further k-points of its own for the field's response): 31 s on 4 vCPUs (AMD EPYC).", "pydefect, finite-size charge corrections, 13 runs: 2 to 3 s each on 4 vCPUs (Intel Xeon), summing to 27 s.", "Its runs, timed or not, include those on the perfect crystal, and any on an element, but not those behind its hull of competing phases."]}}